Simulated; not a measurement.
{"formula": "Fr2Mn3Cl8", "space_group": "C2/m", "property": "refractive index and optical absorption", "method": {"name": "r²SCAN+U+rVV10 by independent particles, moved to HSE06's gap, without excitons, local fields, phonons or spin–orbit coupling", "program": "dft", "known_error": "We have no test on magnets, and in our tests on 54 other crystals with direct gaps over 1.2 eV, it missed the refractive index measured below the gap by 3% on average."}, "notes": ["In a magnet one shift for all transitions is crude, and those within an ion's own shell, which colour many such crystals, are missing.", "The onsets share the error of HSE06's gap. We have no test on such salts of divalent manganese, and in our tests on ten ionic halides without moments, to which it gave 4 to 6 eV, HSE06 was 1.1 to 2.6 eV narrower than the measured band gap.", "The remaining notes are on the crystal's structure and ground state.", "Nearly all the compounds of Fr from which the hull is built are copies of like elements' compounds, so a missing competing phase is likelier than usual.", "In our tests on five chlorides and bromides, the gap in r²SCAN with a U was up to 1.5 eV too narrow.", "r²SCAN+U+rVV10 can choose the wrong magnetic order, or give one to a crystal that really has none."], "structure": {"cell": {"a": 16.714, "b": 7.603, "c": 6.584, "beta": 106.39}, "sites": [["Fr", "4i", 0.2615, 0, 0.8286], ["Mn", "2a", 0, 0, 0], ["Mn", "4h", 0, 0.2599, 0.5], ["Cl", "4i", 0.0881, 0, 0.3925], ["Cl", "4i", 0.4027, 0, 0.5439], ["Cl", "8j", 0.0838, 0.2322, 0.8813]], "relaxed_in": "r²SCAN+U+rVV10 (U = 1.7 eV on Mn)", "starting_structure": "a guess, made by putting other elements into another crystal's structure, with its cell estimated from like compounds, by learned potentials and a fit to DFT's volumes"}, "values": {"refractive_index_at_long_wavelengths": 1.7, "electronic_permittivity": 2.88, "refractive_index_at_589_nm": 1.72, "refractive_index_at_589_nm_by_polarisation": {"at 17° from c": 1.72, "along b": 1.72, "at 34° from a": 1.73}, "birefringence_at_long_wavelengths": 0.01, "birefringence_at_589_nm": 0.01, "abbe_number": 42, "onset_of_direct_absorption_at_1_per_μm_eV": 5.42, "onset_above_band_gap_eV": 0.85, "onset_of_direct_absorption_at_10_per_μm_eV": 6.39, "direct_absorption_at_589_nm_per_μm": 0, "efficiency_of_an_ideal_solar_cell_0.5_μm_thick_by_direct_absorption_percent": 0.0}, "ground_state": {"method": "r²SCAN+U+rVV10", "program": "dft", "energy_above_hull_meV_per_atom": 73, "magnetic_order": "antiferromagnetic"}, "notes_on_the_results": {"notes": ["Every transition is moved up by 0.79 eV, which makes the least direct gap 4.67 eV, as in HSE06. The band gap in HSE06 is 4.57 eV, and without phonons nothing is absorbed between the two.", "The transition across r²SCAN+U+rVV10's least direct gap is forbidden or nearly so: its Kane energy 2|p|²/m is under 0.01 eV. The first transition at that point whose mean Kane energy is 1 eV or more lies 1.12 eV higher.", "Direct absorption that is under 1 per μm, but can still matter in a thick piece, begins at the least direct gap of 4.67 eV.", "Some polarisation reaches 1 per μm at 5.15 eV, and at 5.76 eV all of them do, a spread of 0.61 eV. The first polarisation lies along b and the last at 41° from c, 90° apart. In between, the strongest absorption falls back to 0.94 per μm, at 5.28 eV.", "Up to 12 eV, the mean ε₂, smoothed by 0.1 eV, has a peak of 3.3 at 9.4 eV."]}, "run_times": {"this_property": ["HSE06 single point with band energies (26 atoms, 6 k-points, bands at 2 k-points, spin-polarised): 56 s on 32 vCPUs (Intel Xeon).", "r²SCAN+U+rVV10 single point with independent-particle optics, 2 runs (26 atoms, 60 k-points, spin-polarised): 3.9 min (1 k-point for the optics, 97 empty bands) and 2.6 h (170 empty bands, k·p interpolation between the k-points) on 16 vCPUs (Intel Xeon).", "Together these used 43 vCPU-hours."]}}